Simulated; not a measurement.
{"formula": "BiMgIrO6", "space_group": "P-31c", "property": "band gap and magnetic moments under pressure", "method": {"name": "r²SCAN, from cells of slightly less and more volume with the shape and atoms relaxed, at 0 K", "program": "dft", "known_error": "In our tests of r²SCAN on nine mostly stiff crystals without moments, the gap's dE/d ln V was on average 1.0 eV from the measured one and its dE/dP 7 meV per GPa, though a soft crystal's error per GPa can be many times that, and those tests say nothing of a magnet's slopes."}, "notes": ["The remaining notes are on the crystal's structure and ground state.", "The ground state's two gaps alone don't show whether spin–orbit coupling has inverted the bands.", "With spin–orbit coupling a gap in r²SCAN is usually too narrow, unless the bands are inverted, so it needn't be nearer the real one than the gap without.", "The magnetic orders were compared without spin–orbit coupling, which is strong on Ir, and can change which is lowest.", "r²SCAN can choose the wrong magnetic order, or give one to a crystal that really has none."], "caution": "Some of these results are doubtful; see the notes after them.", "values": {"gap_slope_with_pressure_meV_per_GPa": -7.4, "gap_slope_with_log_volume_eV": 0.81, "least_direct_gap_slope_with_log_volume_eV": 0.64, "log_moment_slope_with_log_volume": 0.32, "hydrostatic_bulk_modulus_GPa": 109}, "structure": {"cell": {"a": 5.364, "c": 8.656}, "sites": [["Bi", "2c", "1/3", "2/3", 0.25], ["Mg", "2b", 0, 0, 0], ["Ir", "2d", "2/3", "1/3", 0.25], ["O", "12i", 0.0348, 0.3609, 0.6282]], "relaxed_in": "r²SCAN", "starting_structure": "a calculated one from the Alexandria database"}, "ground_state": {"method": "r²SCAN", "program": "dft", "energy_above_hull_meV_per_atom": 67, "band_gap_eV": 0.36, "band_gap_with_spin_orbit_eV": 0.19, "magnetic_order": "antiferromagnetic"}, "notes_on_the_results": {"notes": ["With 1% less and more volume (steps of 0.01 in ln V), and the shape and atoms relaxed, in the same magnetic order, the pressure changes by +1.13 and −1.06 GPa, which is a bulk modulus of 109 GPa. Each 1% of volume changes a by 0.17% and c by 0.66%.", "The r²SCAN gap changes by −8 meV when squeezed and by +8 meV when stretched, so dE/d ln V is 0.81 eV and dE/dP is −7.4 meV per GPa.", "The least direct gap changes by −6 meV when squeezed and by +6 meV when stretched, so its dE/d ln V is 0.64 eV and its dE/dP is −5.8 meV per GPa.", "The integral of the spin density's size, which is 0.22 μB per atom, changes by −0.32% when squeezed and by +0.32% when stretched, so d ln m/d ln V is 0.32.", "A slope of under 1 eV in the volume is within the method's error, so even its sign is unsure.", "Spin–orbit coupling may invert the bands, and these values, which leave it out, could then be far off.", "The remaining notes are on the crystal's structure and ground state.", "Without a U, the gap in r²SCAN of a compound with moments on an open d shell can be several times too narrow."]}, "run_times": {"this_property": ["r²SCAN relaxation in a fixed cell, 5 runs (18 atoms, 245 k-points, spin-polarised): from 20 s (2 steps) to 40 s (4 steps) on 16 vCPUs (AMD EPYC), summing to 2.2 min.", "r²SCAN single point with band energies, 3 runs (18 atoms, 245 k-points, bands at 29 k-points, spin-polarised): 16 to 18 s each on 16 vCPUs (AMD EPYC), summing to 51 s.", "Together these used 49 vCPU-minutes."]}}